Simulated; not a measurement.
{"formula": "Th(CO3)2", "space_group": "C2/c", "property": "refractive index and optical absorption", "method": {"name": "r²SCAN by independent particles, moved to HSE06's gap, without excitons, local fields, phonons or spin–orbit coupling", "program": "dft", "known_error": "In our tests on 54 crystals with direct gaps over 1.2 eV, it missed the refractive index measured below the gap by 3% on average, while Abbe numbers were about a quarter too high, and absorption near the edge was often only half the measured."}, "notes": ["Local fields, which are strong in a molecule or a molecular ion, would lower the index most along its bonds, and can halve the birefringence, though they hardly changed a carbonate's.", "The onsets share the error of HSE06's gap. In our tests on 19 crystals other than halides to which it gave over 6 eV, HSE06 missed the measured gap, mostly an edge of absorption, by 0.65 eV on average, and was usually too narrow.", "Coordinates of k are in the reciprocal axes of the conventional cell.", "The remaining notes are on the crystal's structure and ground state.", "The gap in r²SCAN is typically 20 to 30% too narrow, by our tests."], "values": {"refractive_index_at_long_wavelengths": 1.77, "electronic_permittivity": 3.13, "refractive_index_at_589_nm": 1.79, "refractive_index_at_589_nm_by_polarisation": {"at 3° from c": 1.71, "along b": 1.8, "nearly perpendicular to the bc plane": 1.86}, "birefringence_at_long_wavelengths": 0.144, "birefringence_at_589_nm": 0.15, "abbe_number": 55, "onset_of_direct_absorption_at_1_per_μm_eV": 6.66, "onset_above_band_gap_eV": 0.16, "onset_of_direct_absorption_at_10_per_μm_eV": 6.9, "direct_absorption_at_589_nm_per_μm": 0, "efficiency_of_an_ideal_solar_cell_0.5_μm_thick_by_direct_absorption_percent": 0.0}, "structure": {"cell": {"a": 10.187, "b": 7.463, "c": 6.897, "beta": 125.74}, "sites": [["Th", "4e", 0, 0.1852, 0.25], ["C", "8f", 0.2239, 0.4444, 0.1364], ["O", "8f", 0.1144, 0.3324, 0.0738], ["O", "8f", 0.1279, 0.0742, 0.6778], ["O", "8f", 0.199, 0.4117, 0.5143]], "relaxed_in": "r²SCAN", "starting_structure": "a guess, made by putting other elements into another crystal's structure, and relaxing or resizing it with learned potentials"}, "ground_state": {"method": "r²SCAN", "program": "dft", "energy_above_hull_meV_per_atom": 0, "magnetic_order": "none"}, "notes_on_the_results": {"notes": ["Every transition is moved up by 1.50 eV, which makes the least direct gap 6.55 eV, as in HSE06. The band gap in HSE06 is 6.50 eV, and without phonons nothing is absorbed between the two.", "The transition across r²SCAN's least direct gap, at a point near k = (0.89, 0, −0.56), is forbidden or nearly so: its Kane energy 2|p|²/m is under 0.01 eV. The first transition at that point whose mean Kane energy is 1 eV or more lies 1.33 eV higher.", "The polarisations' onsets lie close together: their spread, from where one reaches 1 per μm to where all do, is 0.03 eV.", "Up to 14 eV, the mean ε₂, smoothed by 0.1 eV, has peaks of 4.1 at 7.8 eV and 4.1 at 9.6 eV."]}, "run_times": {"this_property": ["HSE06 single point with band energies (18 atoms, 3×3×3 k-mesh, bands at 10 k-points): 16 s on 16 vCPUs (AMD EPYC).", "r²SCAN single point with independent-particle optics (18 atoms, 80 k-points, 129 bands, k·p interpolation between the k-points): 52 s on 4 vCPUs (AMD EPYC).", "r²SCAN single point with independent-particle optics (18 atoms, 80 k-points, 1 k-point for the optics, 56 empty bands): 15 s on 4 vCPUs (AMD EPYC).", "Together these used 8.7 vCPU-minutes."]}}